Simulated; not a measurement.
{"formula": "Na2Co2F7", "space_group": "C2/m", "property": "magnetic ground state among collinear orders", "method": {"name": "r²SCAN+U (U = 2.3 eV on Co)", "program": "dft", "known_error": "On oxides and halides with a U in our tests, it told rightly whether a magnet has a net moment or is an antiferromagnet in 158 of 184, missed measured ordered moments by 0.3 μB on average, and gave an order to 10 of 11 that really have none. Its competing phases and elements may have used any of our builds. Put on one zero, their energies agreed within 0.13 meV per atom in nine of ten, but about one magnetic run in fifty ended in another state."}, "notes": ["The moments are spins alone, and a site's is that within a sphere whose radius is about 0.4 of its atom's shortest bond.", "A label such as Co2 counts that element's sites, in the structure's order.", "In our tests on five chlorides and bromides, the gap in r²SCAN with a U was up to 1.5 eV too narrow. We have tested no fluoride, whose gap may be several eV too narrow.", "With a U, an order of the d orbitals can distort a crystal far more than it really does."], "caution": "Some of these results are doubtful; see the notes after them.", "values": {"magnetic_order": "ferrimagnetic", "kind_of_order_is_decided_in_this_method": true, "net_moment_μB_per_formula_unit": 1.0, "magnetisation_T": 0.085, "site_moments_μB": {"Co2": 3.14, "Co1": 3.13, "Co3": -2.57, "F2": -0.05, "F1": 0.11, "F3": 0.1, "F5": 0.07, "F4": 0.07}, "list_of_orders": [{"order": "the ground state's order (spins opposed in none of the Co3–Co3 pairs at 3.61 Å, all of the Co2–Co3 pairs at 3.64 Å, all of the Co1–Co3 pairs at 3.65 Å and none of the Co1–Co2 pairs at 5.14 Å)", "energy_meV_per_magnetic_atom": -42}, {"order": "spins opposed in none of the Co3–Co3 pairs at 3.61 Å, half of the Co2–Co3 pairs at 3.64 Å, all of the Co1–Co3 pairs at 3.65 Å and half of the Co1–Co2 pairs at 5.14 Å", "energy_meV_per_magnetic_atom": -33}, {"order": "spins opposed in none of the Co3–Co3 pairs at 3.61 Å, all of the Co2–Co3 pairs at 3.64 Å, half of the Co1–Co3 pairs at 3.65 Å and half of the Co1–Co2 pairs at 5.14 Å", "energy_meV_per_magnetic_atom": -29}, {"order": "spins opposed in all of the Co3–Co3 pairs at 3.61 Å, half of the Co2–Co3 pairs at 3.64 Å, half of the Co1–Co3 pairs at 3.65 Å and none of the Co1–Co2 pairs at 5.14 Å", "energy_meV_per_magnetic_atom": -23}, {"order": "parallel spins", "energy_meV_per_magnetic_atom": 0}]}, "structure": {"cell": {"a": 12.65, "b": 7.22, "c": 7.414, "beta": 125.85}, "sites": [["Na", "2a", 0, 0, 0], ["Na", "2d", 0, 0.5, 0.5], ["Na", "4e", 0.25, 0.25, 0], ["Co", "2b", 0, 0.5, 0], ["Co", "2c", 0, 0, 0.5], ["Co", "4f", 0.25, 0.25, 0.5], ["F", "4i", 0.0892, 0, 0.8179], ["F", "4i", 0.2447, 0, 0.3866], ["F", "4i", 0.4092, 0, 0.1401], ["F", "8j", 0.1159, 0.3017, 0.174], ["F", "8j", 0.1168, 0.1996, 0.5592]], "relaxed_in": "r²SCAN+U (U = 2.3 eV on Co)", "starting_structure": "a guess, made by putting other elements into another crystal's structure, and relaxing or resizing it with learned potentials"}, "ground_state": {"method": "r²SCAN+U", "program": "dft", "energy_above_hull_meV_per_atom": 9}, "notes_on_the_results": {"notes": ["By their coarse meshes of k-points, the list's energies can be several meV off.", "The crystal's relaxation began in space group Imma with 22 atoms in the primitive cell, and didn't keep that symmetry.", "Spins are parallel out to 3.61 Å, and opposed in all of the Co2–Co3 pairs at 3.64 Å and in all of the Co1–Co3 pairs at 3.64 Å.", "This is the lowest state found from 16 collinear starts. The list's distances and energies, per Co, are from rougher runs with fewer k-points, on the structure relaxed from parallel spins. With the two compared states relaxed and with the full k-points, this state lies 44 meV per Co below parallel spins. The list leaves out further states, from −24 up.", "The electrons with a U may settle in several states, and this is the lowest that a search found in this cell. The orbitals with a U have less symmetry than the starting structure, and the atoms were free to follow."]}}